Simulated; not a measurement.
{"material": "amorphous Nb₅₈La₄₂ oxide", "family": "optical oxide films and glasses", "design": {"base": "Nb", "second": "La", "second_percent": 42, "third": null, "third_percent": 0, "fourth": null, "fourth_percent": 0}, "nominal_atomic_percent": {"La": 13.64, "Nb": 18.83, "O": 67.53}, "method": "One cell of this glass, which learned potentials quenched from the melt and DFT then relaxed. One cell's values scatter about the glass's. Springs kept the hot anions from pairing. So fast a quench leaves more disorder than a real glass has, and the composition may really crystallise or unmix. VASP then calculated the cells in r²SCAN+rVV10 at one k-point, without spin. A cell counts as relaxed if no force is over 0.15 eV/Å. A learned potential proposes how the ions follow a strain or a field, and directions in which it slides are pinned. That can leave one cell's modulus a fifth too high. The moduli are Voigt's averages, an upper bound. Neighbours are counted within 1.32 times the cation's usual distance to its three nearest anions, and their means are over the cations. The mean bond length averages each kind of bond's median. The formation energy is from the elements' crystals and molecules, whose runs had their own cutoff and k-meshes, with no correction. The electrons' responses are plain r²SCAN's. The spectrum is of independent electrons on a finer mesh, with the empty bands raised by HSE06's shift. Tauc's line is fitted where α is 30,000 to 200,000 per cm, and no gap is given where it ends well below the cells' lowest transitions. The index is at 633 nm, from ε∞ in a finite field, with that spectrum's dispersion.", "check_against_measurements": {"summary": "Against measurements on dense films and bulk glasses of oxides and oxynitrides, this method's mean error, and its root-mean-square error in a change, were: density 1% low and 5% (45 cases); Young's modulus 18% low and 21% (29 cases); index 1% high and 3% (34 cases); dielectric constant κ 3% low and 37% (76 cases); Tauc gap 13% low and 23% (31 cases, and 1 with no value). Over amorphous materials of all sorts, they were 1% high and 2% for 50 bond lengths, and 1% high and 13% for 53 coordination numbers. No formation energy or thermal conductivity was compared.", "properties": {"density": {"bar": "met", "least_change_taken_as_resolved": "12%"}, "Young's modulus": {"bar": "missed, with an error in a change of 21% (23% among films), against a bar of 11% and 64% for predicting no change", "least_change_taken_as_resolved": "26%"}, "refractive index": {"bar": "missed, with an error in a change of 4.1% among films, against a bar of 3.5% and 19% for predicting no change", "least_change_taken_as_resolved": "7%"}, "dielectric constant κ": {"bar": "missed, with an error in a change of 37% (45% among films), against a bar of 15% and 90% for predicting no change", "least_change_taken_as_resolved": "57%"}, "Tauc gap": {"bar": "missed, with an error in a change of 23%, against a bar of 9% and 39% for predicting no change", "least_change_taken_as_resolved": "26%"}, "mean bond length": {"bar": "missed, with an error in a change of 2.7% among films, against a bar of 2% and 22% for predicting no change", "least_change_taken_as_resolved": "4%"}, "mean coordination number": {"bar": "missed, with an error in a change of 13% (15% among films), against a bar of 10% and 69% for predicting no change", "least_change_taken_as_resolved": "17%"}}}, "known_limit": "In the comparison with measurements, five of nine films with much La or Zr had a calculated κ of 1.6 to 1.8 times the measured one, though two of LaLuO₃ had a third too little. So a rise in κ that comes from adding either may not be real.", "atoms_in_the_cell": {"La": 13, "Nb": 19, "O": 67}, "density_g_per_cm3": 5.325, "youngs_modulus_gpa": 59.152, "mean_coordination": 6.406, "mean_bond_length_angstrom": 2.226, "formation_energy_ev_per_atom": -3.286, "static_dielectric_constant": 22.42, "refractive_index": 2.102, "tauc_gap_ev": 4.673, "bulk_modulus_gpa": 66.673, "shear_modulus_gpa": 21.873, "electronic_dielectric_constant": 4.245, "hse06_gap_between_levels_at_gamma_ev": 4.746, "failures": [], "structure_from_the_learned_potential": {"cubic_cell_side_angstrom": 11.401, "positions_angstrom": {"La": [[1.179, 1.522, 1.488], [5.81, 6.463, 7.399], [2.782, 3.788, 5.408], [3.659, 1.151, 9.9], [1.478, 6.101, 2.537], [11.086, 9.73, 3.287], [8.631, 10.763, 7.327], [4.081, 10.206, 7.069], [7.696, 0.523, 1.727], [0.642, 4.317, 9.336], [7.787, 3.324, 4.43], [6.898, 5.674, 11.126], [3.799, 9.046, 2.251]], "Nb": [[3.444, 7.622, 10.12], [0.09, 8.198, 8.632], [9.382, 3.154, 0.333], [8.71, 4.536, 7.741], [7.242, 1.629, 9.92], [1.023, 0.827, 7.453], [5.58, 2.671, 7.387], [5.319, 5.947, 3.355], [9.122, 6.211, 2.411], [3.447, 4.688, 11.355], [7.381, 8.796, 2.487], [10.944, 4.94, 5.464], [6.292, 9.768, 10.308], [9.244, 7.838, 5.778], [2.204, 0.294, 4.342], [0.853, 9.878, 11.299], [2.129, 7.882, 5.413], [6.113, 0.306, 4.695], [4.291, 2.746, 2.245]], "O": [[6.443, 10.737, 6.218], [4.316, 1.319, 7.516], [9.967, 8.581, 7.555], [3.862, 8.409, 5.542], [6.636, 8.123, 9.693], [10.701, 7.068, 2.155], [6.234, 10.431, 3.219], [7.859, 0.98, 4.215], [3.774, 6.589, 2.249], [5.779, 7.898, 3.091], [8.822, 10.002, 2.546], [1.187, 2.109, 8.719], [9.123, 5.069, 0.786], [4.156, 0.056, 4.893], [8.863, 1.354, 11.049], [0.446, 0.593, 3.605], [1.617, 8.659, 1.047], [7.868, 7.361, 1.279], [1.33, 8.047, 7.15], [10.985, 6.904, 5.082], [5.62, 2.686, 9.358], [2.436, 6.118, 4.973], [7.542, 7.891, 6.453], [2.844, 2.151, 3.427], [4.682, 5.988, 10.365], [4.055, 7.78, 8.385], [9.444, 4.999, 3.793], [3.505, 1.787, 0.847], [9.769, 3.751, 9.048], [5.572, 6.036, 5.137], [4.356, 8.732, 11.282], [5.869, 2.142, 5.478], [11.206, 10.803, 1.157], [1.726, 10.227, 5.403], [9.601, 9.572, 5.249], [6.747, 9.696, 0.818], [7.128, 4.057, 6.751], [2.171, 11.004, 8.197], [2.389, 4.158, 1.436], [7.55, 5.566, 8.834], [2.586, 10.958, 2.639], [9.647, 3.587, 6.021], [10.901, 9.485, 9.969], [7.467, 1.622, 8.012], [6.094, 0.745, 11.1], [4.484, 4.166, 7.167], [4.35, 4.244, 3.582], [1.781, 1.627, 5.885], [9.025, 2.574, 2.029], [9.506, 5.973, 6.844], [6.931, 5.25, 2.702], [1.828, 8.598, 9.755], [0.673, 4.314, 4.117], [11.208, 6.547, 9.225], [1.675, 8.288, 3.612], [5.049, 4.121, 0.907], [8.477, 7.591, 3.774], [2.903, 3.55, 10.057], [1.907, 11.381, 11.064], [2.237, 6.163, 10.907], [4.874, 10.49, 9.288], [7.669, 10.821, 9.514], [5.801, 1.813, 2.73], [11.234, 3.109, 0.071], [10.682, 0.292, 7.322], [7.625, 3.421, 10.776], [0.771, 4.605, 6.835]]}}, "structure_relaxed_by_dft": {"cubic_cell_side_angstrom": 11.313, "positions_angstrom": {"La": [[1.124, 1.592, 1.528], [5.715, 6.503, 7.181], [2.829, 3.661, 5.455], [3.559, 1.241, 9.823], [1.423, 5.963, 2.618], [11.116, 9.563, 3.11], [8.553, 10.647, 7.161], [3.97, 10.177, 7.021], [7.786, 0.472, 1.703], [0.714, 4.394, 9.34], [7.785, 3.242, 4.383], [6.932, 5.735, 10.897], [3.722, 8.965, 2.251]], "Nb": [[3.372, 7.628, 10.087], [0.043, 8.165, 8.595], [9.342, 3.132, 0.237], [8.663, 4.478, 7.65], [7.199, 1.598, 9.824], [0.928, 0.907, 7.49], [5.555, 2.687, 7.331], [5.307, 5.781, 3.181], [9.05, 6.097, 2.367], [3.441, 4.774, 0.128], [7.312, 8.696, 2.45], [10.933, 4.85, 5.452], [6.219, 9.758, 10.215], [9.21, 7.749, 5.655], [2.115, 0.264, 4.329], [0.711, 9.935, 11.174], [2.143, 7.753, 5.434], [6.048, 0.286, 4.647], [4.302, 2.635, 2.268]], "O": [[6.311, 10.667, 6.216], [4.145, 1.457, 7.39], [9.897, 8.539, 7.443], [3.897, 8.224, 5.664], [6.553, 8.095, 9.614], [10.616, 7.004, 2.149], [6.195, 10.266, 3.205], [7.85, 0.884, 4.274], [3.717, 6.388, 2.038], [5.69, 7.731, 2.947], [8.787, 9.849, 2.548], [1.285, 2.181, 8.736], [9.114, 5.037, 0.715], [4.095, 11.298, 4.797], [8.848, 1.323, 10.893], [0.374, 0.592, 3.62], [1.382, 8.731, 1.094], [7.835, 7.292, 1.221], [1.328, 7.906, 7.158], [11.033, 6.802, 5.022], [5.557, 2.648, 9.287], [2.471, 5.989, 4.987], [7.526, 7.916, 6.362], [2.844, 2.056, 3.463], [4.66, 6.074, 10.472], [3.979, 7.723, 8.363], [9.471, 4.909, 3.755], [3.51, 1.707, 0.878], [9.696, 3.773, 9.035], [5.596, 5.946, 4.953], [4.248, 8.815, 11.219], [5.783, 2.116, 5.409], [10.95, 10.863, 1.106], [1.73, 10.027, 5.342], [9.657, 9.453, 5.125], [6.759, 9.631, 0.78], [7.1, 4.005, 6.619], [2.02, 10.905, 8.143], [2.309, 4.038, 1.484], [7.461, 5.566, 8.643], [2.43, 10.831, 2.607], [9.627, 3.511, 6.023], [10.696, 9.507, 9.842], [7.394, 1.663, 7.898], [6.094, 0.712, 11.044], [4.521, 4.248, 7.133], [4.306, 4.137, 3.595], [1.674, 1.565, 5.866], [9.034, 2.542, 1.958], [9.451, 5.921, 6.727], [6.989, 5.127, 2.641], [1.737, 8.602, 9.741], [0.733, 4.148, 4.134], [11.001, 6.538, 9.233], [1.808, 8.129, 3.577], [5.033, 4.084, 1.041], [8.387, 7.469, 3.746], [2.99, 3.662, 10.077], [1.784, 0.115, 10.959], [2.16, 6.165, 10.842], [4.791, 10.496, 9.197], [7.591, 10.767, 9.358], [5.833, 1.702, 2.733], [11.205, 3.122, 0.033], [10.471, 0.473, 7.419], [7.563, 3.396, 10.649], [0.825, 4.544, 6.85]]}}, "run_times": ["melt and quench on the learned potential PET-MAD-S 1.6 (with VASP's single points, to correct its pressure), 6 runs (98 to 99 atoms): 4,306 to 5,817 s each on 4 vCPUs (AMD EPYC, Intel Xeon).", "r²SCAN+rVV10 relaxation in VASP, 6 runs (98 to 99 atoms): 620 to 1,667 s each on 16 vCPUs (AMD EPYC, Intel Xeon).", "r²SCAN response to a field in VASP, 4 runs (98 to 99 atoms): 2,104 to 5,361 s each on 16 vCPUs (AMD EPYC, Intel Xeon).", "r²SCAN+rVV10 force constants in VASP, 4 runs (98 to 99 atoms): 882 to 1,532 s each on 16 vCPUs (AMD EPYC, Intel Xeon).", "r²SCAN+rVV10 elastic constants in VASP, 6 runs (98 to 99 atoms): 1,199 to 1,968 s each on 16 vCPUs (AMD EPYC, Intel Xeon).", "HSE06 levels in VASP, 4 runs (98 to 99 atoms): 277 to 395 s each on 16 vCPUs (AMD EPYC, Intel Xeon).", "r²SCAN optical spectrum in VASP, 4 runs (98 to 99 atoms): 899 to 1,698 s each on 16 vCPUs (AMD EPYC, Intel Xeon).", "r²SCAN response to a field in VASP (again, by damped steps, as the Born charges had missed their sum rule), 2 runs (98 to 99 atoms): 2,853 to 5,735 s each on 16 vCPUs (AMD EPYC, Intel Xeon)."]}